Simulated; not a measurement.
{"formula": "Zr2TaRu5B2", "space_group": "P4/mbm", "property": "plasma frequency and Fermi velocity", "method": {"name": "r²SCAN", "program": "The DFT code and BoltzTraP2 26.3.1", "known_error": "In our tests on 28 metals, its plasma frequencies missed the measured ones by 13% in the median and were mostly too high, most of all in the magnets Fe and FeSn, at 1.7 and 2.6 times the measured."}, "notes": ["BoltzTraP2 interpolated the bands from 210 irreducible k-points. The sums over the Fermi surface are at 300 K, without spin–orbit coupling. The plasma frequency is Drude's, unscreened. All electrons are taken to have one mean free path λ, which isn't calculated. Correlations that make electrons heavier are left out."], "values": {"plasma_frequency_eV": 2.81, "rms_fermi_velocity_1e5_m_per_s": 3.98, "resistivity_times_mean_free_path_1e-16_ohm_m2": 26.6, "lowest_plasma_frequency_eV": 2.72, "highest_plasma_frequency_eV": 2.86, "resistivity_times_mean_free_path_along_best_axis_1e-16_ohm_m2": 24.8, "resistivity_times_mean_free_path_along_worst_axis_1e-16_ohm_m2": 27.6}, "structure": {"cell": {"a": 9.447, "c": 3.093}, "sites": [["Zr", "4g", 0.1756, 0.6756, 0], ["Ta", "2a", 0, 0, 0], ["Ru", "2c", 0, 0.5, 0.5], ["Ru", "8j", 0.0706, 0.218, 0.5], ["B", "4g", 0.379, 0.879, 0]], "relaxed_in": "r²SCAN", "starting_structure": "a calculated one from the Alexandria database"}, "ground_state": {"method": "r²SCAN", "program": "dft", "energy_above_hull_meV_per_atom": 0, "magnetic_order": "none"}, "notes_on_the_results": {"notes": ["The plasma frequency is 2.86 eV in the ab plane and 2.72 along c, with a root mean square of 2.81. On their own k-mesh, these sums have 0.26 states per eV and atom at the Fermi level.", "The resistivity times λ is 27.6 × 10⁻¹⁶ Ω m² in the ab plane and 24.8 along c, with a harmonic mean of 26.6."]}, "run_times": {"this_property": ["r²SCAN single point with band energies, 5 runs (20 atoms, 162 k-points): from 16 s (bands at 42 k-points) to 48 s (bands at 320 k-points) on 16 vCPUs, summing to 2.2 min.", "BoltzTraP2, band interpolation and Boltzmann transport, 3 runs (20 atoms, 10 bands): from 3 s (42 irreducible k-points) to 4 s (210 irreducible k-points) on 4 vCPUs (AMD EPYC), summing to 10 s.", "Together these used 36 vCPU-minutes."]}}